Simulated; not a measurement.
{"formula": "Sn4GeTe4Se", "space_group": "R3m", "property": "refractive index and optical absorption", "method": {"name": "r²SCAN with spin–orbit coupling, by independent particles, with the shift that would give HSE06's gap without the coupling, and without excitons, local fields or phonons", "program": "dft", "known_error": "In our tests it missed 15 measured gaps of compounds of Tl, Pb or Bi by 0.4 eV on average, mostly too low, and eight refractive indices were 4% too high."}, "notes": ["Each transition is smeared by 0.1 eV, which limits how well an onset is placed.", "The remaining notes are on the crystal's structure and ground state.", "The ground state's two gaps alone don't show whether spin–orbit coupling has inverted the bands.", "With spin–orbit coupling a gap in r²SCAN+rVV10 is usually too narrow, unless the bands are inverted, so it needn't be nearer the real one than the gap without."], "caution": "Some of these results are doubtful; see the notes after them.", "values": {"refractive_index_at_long_wavelengths": 6.51, "electronic_permittivity": 42.4, "refractive_index_at_589_nm": 5.18, "refractive_index_at_589_nm_by_polarisation": {"across c": 4.98, "along c": 5.58}, "birefringence_at_long_wavelengths": 0.433, "birefringence_at_589_nm": 0.598, "abbe_number": null, "onset_of_direct_absorption_at_1_per_μm_eV": 0.3, "onset_above_band_gap_eV": 0.13, "onset_of_direct_absorption_at_10_per_μm_eV": 0.8, "direct_absorption_at_589_nm_per_μm": 120, "efficiency_of_an_ideal_solar_cell_0.5_μm_thick_by_direct_absorption_percent": 1.0}, "structure": {"cell": {"a": 4.357, "c": 54.724}, "sites": [["Sn", "3a", 0, 0, 0], ["Sn", "3a", 0, 0, 0.1933], ["Sn", "3a", 0, 0, 0.4033], ["Sn", "3a", 0, 0, 0.5966], ["Ge", "3a", 0, 0, 0.8021], ["Te", "3a", 0, 0, 0.1089], ["Te", "3a", 0, 0, 0.3023], ["Te", "3a", 0, 0, 0.7056], ["Te", "3a", 0, 0, 0.899], ["Se", "3a", 0, 0, 0.501]], "relaxed_in": "r²SCAN+rVV10", "starting_structure": "a calculated one from the Materials Project"}, "ground_state": {"method": "r²SCAN+rVV10", "program": "dft", "energy_above_hull_meV_per_atom": 28, "magnetic_order": "none"}, "notes_on_the_results": {"notes": ["Every transition is moved up by 0.09 eV, which without the coupling would make the least direct gap 0.45 eV, as in HSE06. The coupling narrows r²SCAN's least direct gap by 0.15 eV, to 0.21 eV, which the shift makes 0.30 eV. It narrows r²SCAN's band gap by 0.17 eV, and the same change turns the 0.35 eV in HSE06 into 0.18 eV.", "The polarisations' onsets lie close together: their spread, from where one reaches 1 per μm to where all do, is 0.01 eV.", "Up to 7 eV, the mean ε₂, smoothed, has peaks of 56 at 2.0 eV and 5.2 at 6.1 eV.", "Light of 589 nm lies above the direct gap, so the index there is the real part of a complex one, which we haven't tested and which can change fast with the wavelength. The mean index doesn't rise from 656 nm to 486, where it is 5.99 and 2.54, so it has no Abbe number.", "Sunlight (AM1.5G) offers 69.0 mA/cm² above the band gap of 0.18 eV, of which a film 500 nm thick on a mirror, with no reflection at its front, absorbs 68.3 by direct transitions. With only the radiative loss of a perfect absorber with that gap, a film's efficiency would be 1.0%.", "Without the coupling, by the same functional and shift, absorption would reach 1 per μm at 0.52 eV, which is 0.17 eV above its band gap of 0.35 eV; at 589 nm the absorption would be 117 per μm and the index 5.38; a film's efficiency would be 6.8%.", "The coupling could be strong enough here to have inverted the bands, which this crystal's symmetry wouldn't show. If it has, this isn't an ordinary insulator's spectrum.", "The onsets share the error of HSE06's gap. In our tests on 27 semiconductors to which it gave under 1 eV, HSE06 missed the measured gap by 0.2 eV on average.", "The remaining notes are on the crystal's structure and ground state.", "In r²SCAN+rVV10, a gap as narrow as this crystal's is often half the real one, or less."]}, "run_times": {"this_property": ["r²SCAN single point, 2 runs (10 atoms): 11 s (49 k-points) and 20 s (169 k-points) on 4 vCPUs (AMD EPYC).", "r²SCAN single point with band energies, 4 runs (10 atoms, 100 k-points): from 19 s (bands at 12 k-points) to 38 s (bands at 56 k-points) on 4 vCPUs (AMD EPYC), summing to 1.9 min.", "HSE06 single point with band energies, 2 runs (10 atoms, 64 k-points): 52 s (bands at 5 k-points) and 71 s (bands at 8 k-points) on 16 vCPUs (AMD EPYC).", "r²SCAN+SOC single point with band energies (10 atoms, 64 k-points, with a search for the band edges over many further k-points): 75 s on 16 vCPUs (AMD EPYC).", "r²SCAN+SOC ground state and band symmetries (10 atoms, 6×6×6 k-mesh): 1.7 min on 16 vCPUs (AMD EPYC).", "r²SCAN+SOC single point with independent-particle optics (10 atoms, 121 k-points, 3,267-point k-mesh for the optics, 106 empty bands): 3.6 h on 16 vCPUs (AMD EPYC).", "r²SCAN single point with independent-particle optics (10 atoms, 121 k-points, 3,267-point k-mesh for the optics, 53 empty bands): 6.1 min on 16 vCPUs (AMD EPYC).", "r²SCAN single point with independent-particle optics (10 atoms, 128 k-points, 53 empty bands): 14 min on 4 vCPUs (AMD EPYC).", "Together these used 61 vCPU-hours."]}}